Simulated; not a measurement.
{"series": "Ions by the loss of F from ZrFₙ, in the gas", "what_changes": "the number of F ligands, n", "about": "These values are gathered from the members' own records, and the series may have further members that aren't given here. A pair of members is compared in the methods that have both. The methods disagree on it if two put it in opposite orders, each by more than any stated margin, and it's otherwise too close to tell if one is within that margin. Signs are counted likewise. A percentage is null where the mean size is within the margin. Agreement between methods doesn't show that they're right.", "quantities": [{"quantity": "the threshold at 0 K of dissociative attachment, with the electron on what is lost, in eV", "methods_and_checks": ["A threshold is the least energy that an electron has to bring for the parts at rest, with no barrier or resonance calculated, and a negative one means that the step gives out energy. Single points in PySCF, in a triple-zeta basis with diffuse functions (quadruple zeta for CCSD(T)), on ωB97X-D3(BJ) structures, with a shared spin–orbit shift and, unless the value is vertical, zero-point energy. A member may never have been made. Each ion has the lowest form that any start reached. Other isomers weren't searched for, and may lie lower. Thresholds of attachment aren't checked against measurements."], "members": [{"member": "e⁻ + ZrF → Zr + F⁻", "note": "The methods disagree on the spin of ZrF: the quartet is lower in PBE0-D3(BJ) and r²SCAN-D4, by up to 0.18 eV. The relaxed ZrF is taken as the doublet in every method. In the reference determinant of B2GP-PLYP-D3(BJ), ZrF is a mixture of spins (⟨S²⟩ is 0.92, against 0.75 for a pure doublet), which makes B2GP-PLYP-D3(BJ) less sure. Its own record has more doubts.", "ωB97M-V": 3.02, "PBE0-D3(BJ)": 3.06, "r²SCAN-D4": 3.21, "B2GP-PLYP-D3(BJ)": 2.95, "CCSD(T)": 3.09}, {"member": "e⁻ + ZrF3 → ZrF2 + F⁻", "note": "The singlet of ZrF2 lies too close to its triplet to be sure of its spin.", "ωB97M-V": 3.6, "PBE0-D3(BJ)": 3.55, "r²SCAN-D4": 3.62, "B2GP-PLYP-D3(BJ)": 3.58, "CCSD(T)": 3.63}, {"member": "e⁻ + ZrF4 → ZrF3 + F⁻", "ωB97M-V": 3.37, "PBE0-D3(BJ)": 3.35, "r²SCAN-D4": 3.42, "B2GP-PLYP-D3(BJ)": 3.35, "CCSD(T)": 3.41}], "agreement": {"margin": 0.05, "all methods": {"on_each_member's_sign": {"agree": 3, "disagree": 0}, "on_each_pair's_order": {"agree": 3, "disagree": 0}}, "PBE0-D3(BJ) against ωB97M-V": {"on_each_member's_sign": {"agree": 3, "disagree": 0}, "on_each_pair's_order": {"agree": 3, "disagree": 0}, "mean_difference": -0.01, "mean_absolute_difference_as_percent_of_the_mean_size": 1.1, "mean_absolute_difference_in_changes_between_members_as_percent_of_their_mean_size": 15.5}, "r²SCAN-D4 against ωB97M-V": {"on_each_member's_sign": {"agree": 3, "disagree": 0}, "on_each_pair's_order": {"agree": 3, "disagree": 0}, "mean_difference": 0.0867, "mean_absolute_difference_as_percent_of_the_mean_size": 2.6, "mean_absolute_difference_in_changes_between_members_as_percent_of_their_mean_size": 29.3}, "B2GP-PLYP-D3(BJ) against ωB97M-V": {"on_each_member's_sign": {"agree": 3, "disagree": 0}, "on_each_pair's_order": {"agree": 3, "disagree": 0}, "mean_difference": -0.0367, "mean_absolute_difference_as_percent_of_the_mean_size": 1.1, "mean_absolute_difference_in_changes_between_members_as_percent_of_their_mean_size": 8.6}, "CCSD(T) against ωB97M-V": {"on_each_member's_sign": {"agree": 3, "disagree": 0}, "on_each_pair's_order": {"agree": 3, "disagree": 0}, "mean_difference": 0.0467, "mean_absolute_difference_as_percent_of_the_mean_size": 1.4, "mean_absolute_difference_in_changes_between_members_as_percent_of_their_mean_size": 6.9}}}, {"quantity": "the threshold at 0 K of dissociative ionisation, in eV", "methods_and_checks": ["A threshold is the least energy that an electron has to bring for the parts at rest, with no barrier or resonance calculated, and a negative one means that the step gives out energy. Single points in PySCF, in a triple-zeta basis with diffuse functions (quadruple zeta for CCSD(T)), on ωB97X-D3(BJ) structures, with a shared spin–orbit shift and, unless the value is vertical, zero-point energy. A member may never have been made. Each ion has the lowest form that any start reached. Other isomers weren't searched for, and may lie lower. The check that follows covers only the members that are marked as within it. On 16 measured thresholds of dissociative ionisation (of halomethanes, three hydrides and three carbonyls), ωB97M-V is off by a mean of 0.25 eV (2.1%), which passes the limit of 3% that was set beforehand, as do its trends."], "members": [{"member": "e⁻ + ZrF → Zr⁺ + F + 2 e⁻", "note": "The methods disagree on the spin of ZrF: the quartet is lower in PBE0-D3(BJ) and r²SCAN-D4, by up to 0.18 eV. The relaxed ZrF is taken as the doublet in every method. In the reference determinant of B2GP-PLYP-D3(BJ), ZrF is a mixture of spins (⟨S²⟩ is 0.92, against 0.75 for a pure doublet), which makes B2GP-PLYP-D3(BJ) less sure. Its own record has more doubts.", "ωB97M-V": 12.92, "PBE0-D3(BJ)": 12.6, "r²SCAN-D4": 12.85, "B2GP-PLYP-D3(BJ)": 12.82, "CCSD(T)": 13.06}, {"member": "e⁻ + ZrF4 → ZrF3⁺ + F + 2 e⁻", "ωB97M-V": 14.59, "PBE0-D3(BJ)": 14.49, "r²SCAN-D4": 14.56, "B2GP-PLYP-D3(BJ)": 14.65, "CCSD(T)": 14.69}], "agreement": {"margin": 0.05, "all methods": {"on_each_member's_sign": {"agree": 2, "disagree": 0}, "on_each_pair's_order": {"agree": 1, "disagree": 0}}, "PBE0-D3(BJ) against ωB97M-V": {"on_each_member's_sign": {"agree": 2, "disagree": 0}, "on_each_pair's_order": {"agree": 1, "disagree": 0}, "mean_difference": -0.21, "mean_absolute_difference_as_percent_of_the_mean_size": 1.5, "mean_absolute_difference_in_changes_between_members_as_percent_of_their_mean_size": 13.2}, "r²SCAN-D4 against ωB97M-V": {"on_each_member's_sign": {"agree": 2, "disagree": 0}, "on_each_pair's_order": {"agree": 1, "disagree": 0}, "mean_difference": -0.05, "mean_absolute_difference_as_percent_of_the_mean_size": 0.4, "mean_absolute_difference_in_changes_between_members_as_percent_of_their_mean_size": 2.4}, "B2GP-PLYP-D3(BJ) against ωB97M-V": {"on_each_member's_sign": {"agree": 2, "disagree": 0}, "on_each_pair's_order": {"agree": 1, "disagree": 0}, "mean_difference": -0.02, "mean_absolute_difference_as_percent_of_the_mean_size": 0.6, "mean_absolute_difference_in_changes_between_members_as_percent_of_their_mean_size": 9.6}, "CCSD(T) against ωB97M-V": {"on_each_member's_sign": {"agree": 2, "disagree": 0}, "on_each_pair's_order": {"agree": 1, "disagree": 0}, "mean_difference": 0.12, "mean_absolute_difference_as_percent_of_the_mean_size": 0.9, "mean_absolute_difference_in_changes_between_members_as_percent_of_their_mean_size": 2.4}}}, {"quantity": "the threshold at 0 K of dissociative attachment, with the electron on what remains, in eV", "methods_and_checks": ["A threshold is the least energy that an electron has to bring for the parts at rest, with no barrier or resonance calculated, and a negative one means that the step gives out energy. Single points in PySCF, in a triple-zeta basis with diffuse functions (quadruple zeta for CCSD(T)), on ωB97X-D3(BJ) structures, with a shared spin–orbit shift and, unless the value is vertical, zero-point energy. A member may never have been made. Each ion has the lowest form that any start reached. Other isomers weren't searched for, and may lie lower. Thresholds of attachment aren't checked against measurements."], "members": [{"member": "e⁻ + ZrF → Zr⁻ + F", "note": "The methods disagree on the spin of ZrF: the quartet is lower in PBE0-D3(BJ) and r²SCAN-D4, by up to 0.18 eV. The relaxed ZrF is taken as the doublet in every method. In the reference determinant of B2GP-PLYP-D3(BJ), ZrF is a mixture of spins (⟨S²⟩ is 0.92, against 0.75 for a pure doublet), which makes B2GP-PLYP-D3(BJ) less sure. Its own record has more doubts.", "ωB97M-V": 6.07, "PBE0-D3(BJ)": 5.67, "r²SCAN-D4": 5.82, "B2GP-PLYP-D3(BJ)": 6.11, "CCSD(T)": 6.12}, {"member": "e⁻ + ZrF4 → ZrF3⁻ + F", "ωB97M-V": 5.7, "PBE0-D3(BJ)": 5.68, "r²SCAN-D4": 5.88, "B2GP-PLYP-D3(BJ)": 5.69, "CCSD(T)": 5.63}], "agreement": {"margin": 0.05, "all methods": {"on_each_member's_sign": {"agree": 2, "disagree": 0}, "on_each_pair's_order": {"agree": 0, "disagree": 1}}, "PBE0-D3(BJ) against ωB97M-V": {"on_each_member's_sign": {"agree": 2, "disagree": 0}, "on_each_pair's_order": {"agree": 0, "disagree": 0, "too_close_to_tell": 1}, "mean_difference": -0.21, "mean_absolute_difference_as_percent_of_the_mean_size": 3.6, "mean_absolute_difference_in_changes_between_members_as_percent_of_their_mean_size": 102.7}, "r²SCAN-D4 against ωB97M-V": {"on_each_member's_sign": {"agree": 2, "disagree": 0}, "on_each_pair's_order": {"agree": 0, "disagree": 1}, "mean_difference": -0.035, "mean_absolute_difference_as_percent_of_the_mean_size": 3.7, "mean_absolute_difference_in_changes_between_members_as_percent_of_their_mean_size": 116.2}, "B2GP-PLYP-D3(BJ) against ωB97M-V": {"on_each_member's_sign": {"agree": 2, "disagree": 0}, "on_each_pair's_order": {"agree": 1, "disagree": 0}, "mean_difference": 0.015, "mean_absolute_difference_as_percent_of_the_mean_size": 0.4, "mean_absolute_difference_in_changes_between_members_as_percent_of_their_mean_size": 13.5}, "CCSD(T) against ωB97M-V": {"on_each_member's_sign": {"agree": 2, "disagree": 0}, "on_each_pair's_order": {"agree": 1, "disagree": 0}, "mean_difference": -0.01, "mean_absolute_difference_as_percent_of_the_mean_size": 1.0, "mean_absolute_difference_in_changes_between_members_as_percent_of_their_mean_size": 32.4}}}]}